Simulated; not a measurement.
{"what": "Modifying a surface, as before an etch: O replaced by 2 Cl, on bare rutile GeO₂(110)", "coverage": "1 exchange in the cell, which is 0.9 per nm², or 1/6 for each (1×1) cell of the unreconstructed face", "series": "The coverage changes, through 1, 2, 3, 4 and 6 in the cell.", "method": "Plane-wave PAW DFT in our DFT code, with a smooth cutoff centred on 570 eV, a Γ-centred 2×2 mesh, a dipole correction, and Gaussian smearing of 0.02 eV, extrapolated to zero. Slabs and gases were relaxed in r²SCAN+rVV10. RPBE, rev-vdW-DF2 and HSE06 are single points on the r²SCAN+rVV10 structures and lattice, and of those only rev-vdW-DF2 has dispersion. The cell keeps the untreated lattice, so a modified layer can be strained. Energies have no zero-point, thermal or spin–orbit terms, and none is a barrier. Each slab's energy had a search for lower electronic states, spin-polarised ones included (a lighter one in HSE06). Each gas is the lowest of a few shapes, in each functional's own lowest spin, which needn't be the measured ground state.", "starting_surface": "Ge₄₈O₉₆, over 107.1 Å². The slab was cut from the bulk crystal, with 4 trilayers, of which the lowest 2 are held. Its back is bare and relaxed. Binding on this face changes with the number of layers. On the bare slab, split water is bound about 0.1 eV (7%) more weakly than with five or six.", "search": "Basin hopping with short anneals, on the learned potentials PET-MAD-XS and PET-MAD-S (1.6), which have no spin, tried 4,907 structures, with the added atoms on the surface, in its bonds and beneath it. The lowest structures with other added elements were also tried here, first on a learned potential. The surface's own atoms could move, but none was added or lost beyond the exchange, which fixes only the net composition. A structure didn't count if a molecule had come off, if two like added atoms had bonded, if one lay among the held atoms, or if it stood over 6 Å above the starting top. DFT calculated 2 of them and relaxed 2, with PET-MAD-S choosing the optimiser's steps. The lowest in this cell needn't be the real surface's form, nor one that it can reach.", "known_errors": "This surface's values haven't been checked against measurements. On elemental metals, r²SCAN+rVV10 overbound 14 measured adatoms by a mean 12% of their bonds (0.41 eV), and RPBE erred by 5%. Against nine measured enthalpies of reactions among main-group gases, the bare electronic energies were off by a mean 2% (0.16 eV) in r²SCAN+rVV10, 8% in RPBE, 5% in rev-vdW-DF2 and 2% in HSE06. Against four of tungsten's fluorides, which also lack spin–orbit coupling, r²SCAN+rVV10 overbound by a mean 7% (0.9 eV). Removal energies haven't been checked against measurements, and aren't etch rates. They can jump by several eV between coverages, with how well the hole heals. Of about 1,600 whose remaining atoms another calculation also reached, a fifth were over 10% lower with the rest in its lowest known form. RPBE's removal energies can be far below the others'. In one test each on Si, TiN and HfO₂, relaxing the slabs in RPBE at its own volume raised them by 1, 5 and 19% (up to 0.65 eV), which closed under a fifth of that difference. A second search, twice as hard and from another seed, ended over 0.05 eV a cell above or below the first in 3 of 78 plain overlayers, and in 33 of 76 rebuilt layers. Those 33 differed by a median 3% of the mean reaction energy (0.04 eV), and four by over 10%. On the same structures and one k-point, VASP differed from our DFT code by a mean 0.7% in both 173 reaction energies (0.01 eV) and 100 removal energies (0.03 eV).", "lowest_structure_in_r²SCAN+rVV10": "The added atoms lie on the surface, and break none of its back bonds.", "reaction_energies_eV (negative is downhill)": [{"reaction": "O(surface) + 2 HCl(g) → 2 Cl(surface) + H₂O(g)", "mean_from_the_starting_surface": {"r²SCAN+rVV10": -1.26, "RPBE": -0.45, "rev-vdW-DF2": -1.08, "HSE06": -0.93}, "methods_on_its_sign": "they agree"}, {"reaction": "O(surface) + Cl₂(g) → 2 Cl(surface) + 1/2 O₂(g)", "mean_from_the_starting_surface": {"r²SCAN+rVV10": -0.7, "RPBE": 0.1, "rev-vdW-DF2": -0.38, "HSE06": -0.27}, "methods_on_its_sign": "they disagree, though the two with dispersion agree"}], "the_modified_layer": {"about": "All in r²SCAN+rVV10, as means over each group. For the surface's own atoms, two numbers are the values before and after the modification. Bonds are judged by distance. A back bond joins two of the starting surface's atoms, other than H and terminal groups, and counts as broken once it's 25% longer or another atom has gone into it. ICOHP (more negative for a stronger covalent bond, and not a bond energy) and the bond order ICOBI come from our DFT code's own, still provisional projection, and compare only between bonds of the same elements. Bader's charges are left out where their basins are in doubt. Löwdin's depend on the projection, and show only trends.", "added_atoms": [{"atoms": "1 Cl, bonded to 1 Ge", "height_over_those_Å": 2.16, "Bader_charge_e": -0.54, "Löwdin_charge_e": -0.24, "Cl–Ge": {"length_Å": 2.162, "ICOHP_eV": -6.74, "ICOBI": 0.83}}, {"atoms": "1 Cl, bonded to 2 Ge", "height_over_those_Å": 1.76, "Bader_charge_e": -0.52, "Löwdin_charge_e": -0.12, "Cl–Ge": {"length_Å": 2.349, "ICOHP_eV": -4.11, "ICOBI": 0.49}}], "lowest_and_highest_added_atom_over_the_starting_top_Å": [0.57, 1.11], "mean_distance_to_the_nearest_like_added_atom_Å": {"Cl": 4.25}, "the_surface's_atoms": [{"atoms": "3 Ge, bonded to 1 Cl of the added atoms", "rise_Å": 0.05, "Bader_charge_e": [2.54, 2.48], "change_of_Löwdin_charge_e": -0.12, "back_bonds_an_atom": {"before": 5.7, "kept": 5.0, "lost_in_the_exchange": 0.7}, "kept_back_bonds": {"to": "O", "length_Å": [1.907, 1.907], "ICOHP_eV": [-5.55, -5.54], "ICOBI": [0.529, 0.523]}}], "broken_back_bonds_in_the_cell": 0}, "levels_eV": {"about": "The edges are the highest filled and lowest empty levels on the mesh, from the vacuum over the top face. The whole slab's are often states of its untreated back, so the upper half's take only levels with a third or more of their weight above about the starting slab's middle, and can jump by 1 eV or more as a level crosses that share. They are a thin slab's, which may be surface states, and aren't the bulk's ionisation energy or electron affinity.", "edges": {"r²SCAN+rVV10": {"before": {"whole_slab": [-8.27, -5.98], "upper_half": [-8.28, -5.98]}, "after": {"whole_slab": [-8.01, -5.94], "upper_half": [-8.01, -5.94]}}, "HSE06": {"before": {"whole_slab": [-9.12, -5.65], "upper_half": [-9.13, -5.65]}, "after": {"whole_slab": [-8.73, -5.6], "upper_half": [-8.73, -5.6]}}}, "rise_of_the_vacuum_level_over_the_held_atoms'_potential": {"r²SCAN+rVV10": 0.01, "RPBE": 0.04, "rev-vdW-DF2": 0.0, "HSE06": 0.01}}, "other_structures": {"others_that_r²SCAN+rVV10_relaxed_to_within_0.01_to_0.2_eV_a_cell": 1}, "structure": {"about": "Relaxed in r²SCAN+rVV10, in Cartesian Å, and without its 102 deepest atoms.", "cell": [[10.619, 0.0, 0.0], [3.333, 10.083, 0.0], [0.0, 0.0, 31.0]], "added": ["Cl 6.48 0.82 15.04", "Cl 9.30 6.72 14.50"], "others": ["O 0.03 0.01 13.94", "O 2.32 1.69 13.93", "O 4.63 3.33 13.93", "O 6.93 5.03 13.90", "O 11.65 8.44 13.88", "Ge 6.48 0.84 12.88", "Ge 1.17 0.85 12.86", "Ge 12.83 9.30 12.85", "Ge 3.48 2.49 12.85", "Ge 5.78 4.15 12.85", "O 2.33 4.12 12.78", "O 5.65 9.32 12.77", "O 10.63 2.45 12.77", "O 3.32 7.67 12.76", "O 4.66 5.78 12.76", "O 11.59 6.00 12.75", "O 9.27 4.32 12.75", "Ge 8.04 5.81 12.75", "O 7.00 7.44 12.75", "Ge 10.55 7.65 12.73", "O 4.59 0.91 12.69", "O 9.30 9.08 12.69", "O 6.98 2.66 12.69", "O 8.37 0.76 12.69", "Ge 2.83 5.89 12.46", "Ge 5.15 7.56 12.46", "Ge 11.12 4.20 12.45", "Ge 8.79 2.52 12.44", "Ge 7.48 9.24 12.44", "O 9.30 6.70 11.60", "O 4.62 3.38 11.49", "O 3.36 10.08 11.49", "O 2.30 1.69 11.49", "O 6.95 5.04 11.45", "O 11.67 8.40 11.44", "O 6.47 0.83 10.74", "O 2.82 5.88 10.67", "O 11.12 4.20 10.66", "O 5.16 7.56 10.66", "O 8.81 2.54 10.66", "O 7.46 9.23 10.66"]}, "run_times": ["r²SCAN+rVV10 relaxation of the starting surface in our DFT code, with other functionals' single points (144 atoms): 1,311 s on 16 vCPUs (Intel Xeon).", "r²SCAN+rVV10 relaxations of a gas in our DFT code, with other functionals' single points, 4 runs (2 to 3 atoms): 93 to 800 s each on 8 vCPUs (AMD EPYC).", "relaxations with the treatment undone, on the learned potential PET-MAD-S (1.6): 168 s on 16 vCPUs (AMD EPYC 9755).", "HSE06 single points in our DFT code, from r²SCAN+rVV10's states, 2 runs (144 to 145 atoms): 48 to 51 s each on one H100.", "basin hopping on the learned potentials PET-MAD-XS and PET-MAD-S (1.6), 2 runs (145 atoms): 1,290 to 1,403 s each on 16 vCPUs (AMD EPYC, Intel Xeon).", "r²SCAN+rVV10 relaxations of a coverage's candidates in our DFT code, with other functionals' single points (145 atoms): 1,701 s on 16 vCPUs (AMD EPYC).", "relaxations with a learned potential, and not DFT (145 atoms): 1 s on one shared H100.", "a look for atoms to remove, on the learned potential PET-MAD-S (1.6): 1 s on 16 vCPUs (Intel Xeon 6975P-C)."]}